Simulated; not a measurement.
{"molecule": "Cu(NH3)", "what": "The cross section and rate for the ionisation of amminecopper by electrons, with its polarisability, in the gas", "formula": "H3CuN", "ligands": {"NH3": "ammine"}, "about": "Each species is calculated as one molecule in vacuum, in its lowest form found. Molecules are chosen to fill series, and some have never been made.", "series": ["The ions of M(NH3), in the gas", "The ions of CuL (L neutral), in the gas"], "method": {"structure": "The lowest form found of the neutral, a doublet, from starts that the learned potential OrbMol-v2 proposed. It was relaxed in ωB97X-D3(BJ), in PySCF.", "cross_section": "The binary-encounter-Bethe (BEB) model of Kim and Rudd (Phys. Rev. A 50, 3954), a formula with no fitted constant, on the binding and kinetic energies of Hartree–Fock orbitals from PySCF 2.15.1. Those are in def2-TZVP. The level with the largest share (98%) of the orbital that ωB97X-D3(BJ)'s ion lacks is moved to ωB97M-V's vertical ionisation energy, as is any that lies above that, and the others keep Hartree–Fock's energies, which are often too deep. The rates depend strongly on those levels, so they're rougher than the peak. It's the total over all the ions that a collision gives, but leaves out excitation followed by autoionisation. Orbitals of like energies are listed together. Atoms beyond Ne have that basis uncontracted, and SBKJC core potentials, after Huo and Kim (Chem. Phys. Lett. 319, 576). Ionisation from those cores is left out.", "on_G₀W₀'s_levels": "The same sum, on ωB97X-D3(BJ)'s orbitals in that basis, with their binding energies from PySCF's G₀W₀ (density-fitted, by analytic continuation), and with no level moved. Each estimates a band of the photoelectron spectrum, without spin–orbit coupling, though beyond about 20 eV a real band often breaks up into satellites. Levels that DFT puts deeper than 40 eV only keep DFT's energies, and are marked so. A level's make-up is Löwdin's, in the free atoms' orbitals. Each spin has levels of its own, which only roughly stand for the ion's multiplets.", "dipole_and_polarisability": "ωB97M-V without its VV10 term, in PySCF, with all electrons in x2c-TZVPPall and diffuse functions. The polarisability is the electronic part alone, from the dipole in small static fields."}, "checks_against_measurements": ["On 1 measured peak cross section of a transition metal's compound, BEB on Hartree–Fock's levels is off by 0.30 Å² (2.0%), but that is too few to judge. BEB on G₀W₀'s levels is off by 9.7%.", "The rates, and the cross sections away from the peak, aren't checked.", "On 23 measured first photoelectron bands of transition metals' compounds (mostly closed shells), G₀W₀ is off by a mean of 0.25 eV (2.6%) and at most 0.7 eV, which passes the limit of 5% that was set beforehand. Their deeper levels aren't checked.", "On 16 measured polarisabilities (of hydrides, halides, three metallocenes and OsO4), ωB97M-V is off by a mean of 0.31 Å³ (3.6%), which passes the limit of 6% that was set beforehand, as do its trends. It had no case like this one, so this counts as unchecked."], "vertical_ionisation_energy_eV": {"ωB97M-V": 5.76, "PBE0-D3(BJ)": 5.95, "r²SCAN-D4": 6.21, "B2GP-PLYP-D3(BJ)": 5.85, "CCSD(T)": 5.82}, "Hartree–Fock_orbitals_[binding_eV,kinetic_eV,electrons]": [[5.0, 11.0, 1, "moved to the ionisation energy"], [11.3, 214.5, 2], [12.2, 253.4, 8], [14.6, 78.3, 1], [15.0, 75.6, 1], [18.8, 36.7, 4], [32.7, 49.3, 2], [90.7, 137.1, 6], [139.4, 72.0, 2], [424.6, 601.9, 2]], "BEB_cross_section_Å²": {"8 eV": 1.01, "10 eV": 1.72, "12 eV": 2.23, "15 eV": 2.99, "20 eV": 4.04, "30 eV": 5.53, "50 eV": 6.69, "70 eV": 6.94, "100 eV": 6.83, "200 eV": 5.87, "500 eV": 3.91, "1000 eV": 2.55}, "its_peak": {"eV": 74, "Å²": 6.95}, "BEB_rate_coefficient_for_Maxwellian_electrons_m³_per_s": {"kT = 2 eV": {"value": 2.1e-15, "with_the_methods'_highest_and_lowest_ionisation_energies": [1.5e-15, 2.1e-15]}, "kT = 3 eV": {"value": 7.2e-15, "with_the_methods'_highest_and_lowest_ionisation_energies": [5.6e-15, 7.2e-15]}, "kT = 5 eV": {"value": 2.3e-14, "with_the_methods'_highest_and_lowest_ionisation_energies": [1.9e-14, 2.3e-14]}, "kT = 10 eV": {"value": 7e-14, "with_the_methods'_highest_and_lowest_ionisation_energies": [6.3e-14, 7e-14]}}, "on_G₀W₀'s_levels": {"G₀W₀_levels_[binding_eV,kinetic_eV,electrons,make-up]": [[5.6, 19.4, 1, "86% Cu 4s"], [8.0, 223.1, 1, "85% Cu 3d"], [8.5, 249.8, 3, "96% Cu 3d"], [8.8, 255.7, 6, "100% Cu 3d"], [13.1, 51.5, 1, "83% N 2p"], [13.5, 54.4, 1, "80% N 2p"], [18.0, 37.2, 4, "66% N 2p, 31% H 1s"], [29.0, 50.2, 2, "60% N 2s, 35% H 1s"], [77.2, 137.0, 6, "100% Cu 3p", "DFT's"], [121.0, 71.9, 2, "100% Cu 3s", "DFT's"], [393.4, 601.4, 2, "100% N 1s", "DFT's"]], "BEB_cross_section_Å²": {"8 eV": 0.868, "10 eV": 1.7, "12 eV": 2.49, "15 eV": 3.51, "20 eV": 4.9, "30 eV": 6.81, "50 eV": 8.38, "70 eV": 8.76, "100 eV": 8.7, "200 eV": 7.55, "500 eV": 5.06, "1000 eV": 3.3}, "its_peak": {"eV": 80, "Å²": 8.78}, "BEB_rate_coefficient_for_Maxwellian_electrons_m³_per_s": {"kT = 2 eV": 2.1e-15, "kT = 3 eV": 7.7e-15, "kT = 5 eV": 2.6e-14, "kT = 10 eV": 8.5e-14}, "agreement": "Its first level, at 5.59 eV, is 3% below ωB97M-V's vertical ionisation energy. Its peak is 26% above that on Hartree–Fock's levels, and its rate at kT = 3 eV is 6% above theirs."}, "in_ωB97M-V": {"dipole_moment_D": 4.88, "mean_polarisability_Å³": 12.0}, "atoms_in_ωB97X-D3(BJ)_Å": "Cu 0.000 0.000 0.000; N 0.379 0.786 -1.911; H -0.397 1.362 -2.222; H 1.216 1.360 -1.903; H 0.511 0.041 -2.587", "run_times": ["ωB97X-D3(BJ) relaxations of a neutral species, with its vibrations, and its single points in four functionals and with spin–orbit coupling, and its ions at that structure, its Hartree–Fock orbitals and its dipole in small fields, in PySCF (5 atoms): 203 s on 4 vCPUs (AMD EPYC).", "ωB97X-D3(BJ) single points of a neutral and its cation, with the neutral's Hartree–Fock orbitals and G0W0 levels, in PySCF (5 atoms): 42 s on 4 vCPUs (Intel Xeon)."]}